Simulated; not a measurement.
{"formula": "La2MgPd3Ge4", "space_group": "P-4m2", "property": "plasma frequency and Fermi velocity", "method": {"name": "r²SCAN", "program": "The DFT code and BoltzTraP2 26.3.1", "known_error": "In our tests on 28 metals, its plasma frequencies missed the measured ones by 13% in the median and were mostly too high, most of all in the magnets Fe and FeSn, at 1.7 and 2.6 times the measured."}, "notes": ["BoltzTraP2 interpolated the bands from 252 irreducible k-points. The sums over the Fermi surface are at 300 K, without spin–orbit coupling. The plasma frequency is Drude's, unscreened. All electrons are taken to have one mean free path λ, which isn't calculated. Correlations that make electrons heavier are left out."], "values": {"plasma_frequency_eV": 4.4, "rms_fermi_velocity_1e5_m_per_s": 6.05, "resistivity_times_mean_free_path_1e-16_ohm_m2": 16.1, "lowest_plasma_frequency_eV": 3.13, "highest_plasma_frequency_eV": 4.92, "resistivity_times_mean_free_path_along_best_axis_1e-16_ohm_m2": 13.2, "resistivity_times_mean_free_path_along_worst_axis_1e-16_ohm_m2": 29.0}, "structure": {"cell": {"a": 4.332, "c": 10.688}, "sites": [["La", "2g", 0, 0.5, 0.2592], ["Mg", "1a", 0, 0, 0], ["Pd", "1b", 0.5, 0.5, 0], ["Pd", "2g", 0, 0.5, 0.6212], ["Ge", "1c", 0.5, 0.5, 0.5], ["Ge", "1d", 0, 0, 0.5], ["Ge", "2g", 0, 0.5, 0.855]], "relaxed_in": "r²SCAN", "starting_structure": "a calculated one from the Alexandria database"}, "ground_state": {"method": "r²SCAN", "program": "dft", "energy_above_hull_meV_per_atom": 19, "magnetic_order": "none"}, "notes_on_the_results": {"notes": ["The plasma frequency is 4.92 eV in the ab plane and 3.13 along c, with a root mean square of 4.40. On their own k-mesh, these sums have 0.41 states per eV and atom at the Fermi level.", "The resistivity times λ is 13.2 × 10⁻¹⁶ Ω m² in the ab plane and 29.0 along c, with a harmonic mean of 16.1."]}, "run_times": {"this_property": ["r²SCAN single point with band energies (10 atoms, 256 k-points, bands at 50 k-points): 33 s on 4 vCPUs (AMD EPYC).", "r²SCAN single point with band energies, 4 runs (10 atoms, 256 k-points): from 15 s (bands at 105 k-points) to 32 s (bands at 320 k-points) on 16 vCPUs (AMD EPYC), summing to 96 s.", "BoltzTraP2, band interpolation and Boltzmann transport, 3 runs (10 atoms, 5 bands): from 5 s (252 irreducible k-points) to 7 s (105 irreducible k-points) on 4 vCPUs, summing to 18 s.", "Together these used 29 vCPU-minutes."]}}